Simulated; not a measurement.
{"series": "Ions by the loss of NMe3 from MCp(CO)(NMe3), in the gas", "what_changes": "the central atom, M", "about": "These values are gathered from the members' own records, and the series may have further members that aren't given here. A pair of members is compared in the methods that have both. The methods disagree on it if two put it in opposite orders, each by more than any stated margin, and it's otherwise too close to tell if one is within that margin. Signs are counted likewise. A percentage is null where the mean size is within the margin. Agreement between methods doesn't show that they're right.", "quantities": [{"quantity": "the threshold at 0 K of dissociative ionisation, in eV", "methods_and_checks": ["A threshold is the least energy that an electron has to bring for the parts at rest, with no barrier or resonance calculated, and a negative one means that the step gives out energy. Single points in PySCF, in a triple-zeta basis with diffuse functions (quadruple zeta for CCSD(T)), on ωB97X-D3(BJ) structures, with a shared spin–orbit shift and, unless the value is vertical, zero-point energy. A member may never have been made. Each ion has the lowest form that any start reached. Other isomers weren't searched for, and may lie lower. The check that follows covers only the members that are marked as within it. On 16 measured thresholds of dissociative ionisation (of halomethanes, three hydrides and three carbonyls), ωB97M-V is off by a mean of 0.25 eV (2.1%), which passes the limit of 3% that was set beforehand, as do its trends."], "members": [{"member": "e⁻ + CoCp(CO)(NMe3) → CoCp(CO)⁺ + NMe3 + 2 e⁻", "note": "The methods disagree on the spin of CoCp(CO)(NMe3): the singlet is lower in r²SCAN-D4 and B2GP-PLYP-D3(BJ), by up to 1.24 eV. The relaxed CoCp(CO)(NMe3) is taken as the triplet in every method. The methods disagree on the spin of CoCp(CO)⁺: the doublet is lower in r²SCAN-D4, by up to 0.11 eV. The relaxed CoCp(CO)⁺ is taken as the quartet in every method. Its own record has more doubts.", "ωB97M-V": 7.85, "PBE0-D3(BJ)": 7.87, "r²SCAN-D4": 8.22, "B2GP-PLYP-D3(BJ)": 7.73}, {"member": "e⁻ + RhCp(CO)(NMe3) → RhCp(CO)⁺ + NMe3 + 2 e⁻", "ωB97M-V": 8.16, "PBE0-D3(BJ)": 8.17, "r²SCAN-D4": 8.31, "B2GP-PLYP-D3(BJ)": 8.48}, {"member": "e⁻ + IrCp(CO)(NMe3) → IrCp(CO)⁺ + NMe3 + 2 e⁻", "ωB97M-V": 8.62, "PBE0-D3(BJ)": 8.6, "r²SCAN-D4": 8.69, "B2GP-PLYP-D3(BJ)": 8.91}], "agreement": {"margin": 0.05, "all methods": {"on_each_member's_sign": {"agree": 3, "disagree": 0}, "on_each_pair's_order": {"agree": 3, "disagree": 0}}, "PBE0-D3(BJ) against ωB97M-V": {"on_each_member's_sign": {"agree": 3, "disagree": 0}, "on_each_pair's_order": {"agree": 3, "disagree": 0}, "mean_difference": 0.00333, "mean_absolute_difference_as_percent_of_the_mean_size": 0.2, "mean_absolute_difference_in_changes_between_members_as_percent_of_their_mean_size": 5.2}, "r²SCAN-D4 against ωB97M-V": {"on_each_member's_sign": {"agree": 3, "disagree": 0}, "on_each_pair's_order": {"agree": 3, "disagree": 0}, "mean_difference": 0.197, "mean_absolute_difference_as_percent_of_the_mean_size": 2.4, "mean_absolute_difference_in_changes_between_members_as_percent_of_their_mean_size": 39.0}, "B2GP-PLYP-D3(BJ) against ωB97M-V": {"on_each_member's_sign": {"agree": 3, "disagree": 0}, "on_each_pair's_order": {"agree": 3, "disagree": 0}, "mean_difference": 0.163, "mean_absolute_difference_as_percent_of_the_mean_size": 3.0, "mean_absolute_difference_in_changes_between_members_as_percent_of_their_mean_size": 57.1}}}, {"quantity": "the threshold at 0 K of dissociative attachment, with the electron on what remains, in eV", "methods_and_checks": ["A threshold is the least energy that an electron has to bring for the parts at rest, with no barrier or resonance calculated, and a negative one means that the step gives out energy. Single points in PySCF, in a triple-zeta basis with diffuse functions (quadruple zeta for CCSD(T)), on ωB97X-D3(BJ) structures, with a shared spin–orbit shift and, unless the value is vertical, zero-point energy. A member may never have been made. Each ion has the lowest form that any start reached. Other isomers weren't searched for, and may lie lower. Thresholds of attachment aren't checked against measurements."], "members": [{"member": "e⁻ + CoCp(CO)(NMe3) → CoCp(CO)⁻ + NMe3", "note": "The methods disagree on the spin of CoCp(CO)(NMe3): the singlet is lower in r²SCAN-D4 and B2GP-PLYP-D3(BJ), by up to 1.24 eV. The relaxed CoCp(CO)(NMe3) is taken as the triplet in every method. In the reference determinant of B2GP-PLYP-D3(BJ), CoCp(CO)(NMe3) is a mixture of spins (⟨S²⟩ is 2.52, against 2.00 for a pure triplet), which makes B2GP-PLYP-D3(BJ) less sure. Its own record has more doubts.", "ωB97M-V": -0.17, "PBE0-D3(BJ)": -0.21, "r²SCAN-D4": -0.42, "B2GP-PLYP-D3(BJ)": -0.37}, {"member": "e⁻ + RhCp(CO)(NMe3) → RhCp(CO)⁻ + NMe3", "ωB97M-V": -0.02, "PBE0-D3(BJ)": -0.1, "r²SCAN-D4": -0.14, "B2GP-PLYP-D3(BJ)": -0.04}, {"member": "e⁻ + IrCp(CO)(NMe3) → IrCp(CO)⁻ + NMe3", "ωB97M-V": 0.21, "PBE0-D3(BJ)": 0.11, "r²SCAN-D4": 0.0, "B2GP-PLYP-D3(BJ)": 0.2}], "agreement": {"margin": 0.05, "all methods": {"on_each_member's_sign": {"agree": 1, "disagree": 0, "too_close_to_tell": 2}, "on_each_pair's_order": {"agree": 3, "disagree": 0}}, "PBE0-D3(BJ) against ωB97M-V": {"on_each_member's_sign": {"agree": 2, "disagree": 0, "too_close_to_tell": 1}, "on_each_pair's_order": {"agree": 3, "disagree": 0}, "mean_difference": -0.0733, "mean_absolute_difference_as_percent_of_the_mean_size": 55.0, "mean_absolute_difference_in_changes_between_members_as_percent_of_their_mean_size": 15.8}, "r²SCAN-D4 against ωB97M-V": {"on_each_member's_sign": {"agree": 1, "disagree": 0, "too_close_to_tell": 2}, "on_each_pair's_order": {"agree": 3, "disagree": 0}, "mean_difference": -0.193, "mean_absolute_difference_as_percent_of_the_mean_size": 145.0, "mean_absolute_difference_in_changes_between_members_as_percent_of_their_mean_size": 34.2}, "B2GP-PLYP-D3(BJ) against ωB97M-V": {"on_each_member's_sign": {"agree": 2, "disagree": 0, "too_close_to_tell": 1}, "on_each_pair's_order": {"agree": 3, "disagree": 0}, "mean_difference": -0.0767, "mean_absolute_difference_as_percent_of_the_mean_size": 57.5, "mean_absolute_difference_in_changes_between_members_as_percent_of_their_mean_size": 50.0}}}]}